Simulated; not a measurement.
{"property": "core-level binding energies and their shifts (XPS)", "surface": "α-cristobalite SiO₂(101) with 4.9 single silanols per nm²", "species": "PEt3 (triethylphosphine), adsorbed whole. No atom of it is within bonding distance of the surface, and it has no ordinary hydrogen bond.", "structure_from": "r²SCAN+rVV10 in our DFT code relaxed it, after a search with a learned potential. It's the lowest structure found in which the adsorbate stays whole, and its reactions, which may lead lower, weren't searched for. In that functional it lies at -0.86 eV from the clean slab and the free adsorbate.", "series": ["Core levels after adsorption of compounds of P on α-cristobalite SiO₂(101) with 4.9 single silanols per nm², changing the ligands", "Core levels after adsorption of the compounds MEt3 on α-cristobalite SiO₂(101) with 4.9 single silanols per nm², changing the central atom M", "Core levels after adsorption of PEt3 on the metals, nitrides and oxides that meet in selective deposition, changing the surface"], "slab": "The slab was cut from the bulk crystal, with two sheets of tetrahedra. Its lowest layers are held at the bulk's places, and their cut bonds are capped with H. Its top was annealed with the learned potential PET-MAD-S 1.6, and r²SCAN+rVV10 then chose among several forms. Here its cell has 64 O, 32 Si, 31 H, P and 6 C in all, on 1.63 nm², which makes 0.61 of the added species per nm².", "definition": "A binding energy is the energy that takes one electron out of that atom's core shell, with the other electrons relaxed and the nuclei held, as in the main line of an X-ray photoelectron spectrum (XPS). It counts from the clean face's vacuum level, with the substrate's own lines held where they are on the clean face, as spectra are aligned in practice. A measured spectrum counts from the sample's Fermi level, and so lies several eV lower, so it's the distances between the lines here, the substrate's included, that compare with one. A shift is this line less the other, so that a positive one is a higher binding energy. Its initial-state part is the change in the depth of the shell's Kohn–Sham level without a hole, and its final-state part is the rest, which is negative where the hole is better screened. Satellites, multiplets and vibrations are left out.", "method": "Plane-wave PAW DFT in VASP 6.6.1, in r²SCAN, HSE06 and PBEsol, all on that one structure, with a cutoff of 450 eV, real-space projectors, Gaussian smearing of 0.05 eV, the Γ point, and the Coulomb kernel cut off across the vacuum. The PAW files are O, Si_GW, H, P_GW and C. Each energy is the difference of two self-consistent total energies, with and without the hole (ΔSCF). The hole is spherical and has no spin, and the rest of the core is frozen. The runs have no spin. The electron leaves the slab. Our own classical correction turns the thin slab, with a hole in every cell, into a thick solid with one hole. It treats the hole as a charge in a layered dielectric (after Komsa and Pasquarello, Phys. Rev. Lett. 110, 095505, 2013), whose permittivity is the slab's own answer to a field in r²SCAN. With a hole the bands' fillings are held, with few or no empty bands, so VASP's warnings of too few bands and of their order are expected. The energy is minimised until a step gains under 3 meV, or for at most 16 steps (twice, if those still gain over 30), in PBEsol from the ground state's orbitals, and then in each other functional from the last one's. That aims at the state which grows out of the ground state, though where the hole pulls an empty level down, electrons can drift into it. Charges are Bader's, from critic2, and count the hole's own. They're only a rough guide to a shift, since a hole makes its atom's basin swell, and the border between two atoms of one element moves easily. So a species' gain of Bader electrons overstates what the hole draws from the slab, most of all where its atom is bonded to the surface. A bond here is a distance within about 0.4 Å of the sum of two covalent radii.", "scale": "The calculation gives only differences, so each functional is made to match one measured line of each element, which no shift depends on: P 2p3/2 at 137.04 eV in PH3 gas (our estimate from the 136.87 eV of Perry et al., 1974, on a later calibration); C 1s at 290.84 eV in CH4 gas (as given by Wang and Chong, 2025); O 1s at 539.9 eV in H2O gas (as given by Ozaki et al., 2016); Si 2p3/2 at 107.1 eV in SiH4 gas (our estimate from the 107.3 eV that Ozaki et al., 2016 give for Si 2p, which we take for the doublet's centre).", "known_errors": "Our lab check was on OH, water and small molecules on oxides, half of them on TiO₂. r²SCAN missed 14 measured shifts between two lines of one element in one sample by 0.30 eV on average, or 11% of their mean size (HSE06 by 0.31 eV and PBEsol by 0.29 eV), and by 1.1 at most, and had the right sign in 14 of the 14 of 0.2 eV or more. It missed 4 distances between lines of unlike elements by 0.34 eV on average, or 0.16% (HSE06 by 0.26 eV and PBEsol by 0.53 eV), and by 0.5 at most. That met our own marks. It had no case like this one, with such a species on this sort of substrate, so these values' errors may be larger. On the molecules by which we chose the PAW files, r²SCAN's shifts differed on average from those of all-electron PySCF, whose whole core relaxes, by 0.25 eV for P (7%; 6 molecules; 0.10 eV in the final-state part alone), 0.05 eV for C (1%; 10 molecules; 0.03 eV in the final-state part alone), 0.03 eV for O (2%; 8 molecules; 0.05 eV in the final-state part alone) and 0.18 eV for Si (7%; 6 molecules; 0.11 eV in the final-state part alone). In tests on a few insulators and semiconductors, a line moved by 0.03 eV on average and 0.16 at most with the holes twice as far apart, at the same coverage (21 holes, in PBEsol); by 0.03 eV on average and 0.10 at most with a thicker slab (9 holes, in PBEsol); by 0.01 eV on average and 0.08 at most with a finer k-mesh (15 holes, in PBEsol); by 0.03 eV on average and 0.13 at most with a cutoff of 600 eV and exact projectors (9 holes, in r²SCAN). Between our thin slabs of one compound, the distance of the substrate's own lines from each other varies by up to about 0.4 eV (0.7 in SrTiO₃). No shift of a surface species from a free molecule was checked against measurements, and such a one also has the error of the face's vacuum level. The lines are for this coverage, and include the field of the species in the other cells. In three PBEsol tests outside metals, a quarter of the coverage moved a line by 0.14 to 0.37 eV, or 14 to 27% of the species' change to the vacuum level. A line also depends on its structure: bonds 0.02 Å shorter moved one molecule's Hf 4f by 0.22 eV.", "substrate": {"about": "Its own lines are of a hole on one atom near the clean slab's middle, which is only 4 Å under its outermost atoms, moved by their initial-state shifts to the mean of that element's atoms there.", "binding_energy_eV": {"Si 2p3/2": {"r²SCAN": 108.64, "HSE06": 108.69, "PBEsol": 108.4}, "O 1s": {"r²SCAN": 537.97, "HSE06": 537.95, "PBEsol": 537.94}}, "electronic_permittivity_in_the_slab's_middle_in_r²SCAN": 2.2, "change_of_the_vacuum_level_from_the_clean_face's_in_r²SCAN_eV": -0.5}, "lines": [{"line": "P 2p3/2", "atom": "P1", "which_is": "P in PEt3 (which has no bond to the surface), bonded to 3 C", "atoms_like_it_with_itself": 1, "bond_lengths_ang": {"C": [1.84, 1.84, 1.84]}, "height_over_the_clean_face's_outermost_heavy_atom_ang": 1.9, "binding_energy_eV": {"r²SCAN": 135.6, "HSE06": 135.63, "PBEsol": 135.64}, "shifts": [{"from": "free PEt3's P bonded to 3 C", "eV": {"r²SCAN": 0.27, "HSE06": 0.25, "PBEsol": 0.23}, "initial-state_part_in_r²SCAN_eV": 0.98, "final-state_part_in_r²SCAN_eV": -0.71}], "in_r²SCAN": {"bader_charge_without_and_with_the_hole_e": [1.44, 0.31], "species'_gain_of_bader_electrons_with_the_hole": 0.11, "correction_for_the_hole's_images_already_included_eV": 2.28}}, {"line": "C 1s", "atom": "C2", "which_is": "C in PEt3 (which has no bond to the surface), bonded to 2 H, C and P", "atoms_like_it_with_itself": 3, "bond_lengths_ang": {"H": [1.09, 1.09], "C": [1.53], "P": [1.84]}, "height_over_the_clean_face's_outermost_heavy_atom_ang": 2.9, "binding_energy_eV": {"r²SCAN": 290.32, "HSE06": 290.33, "PBEsol": 290.35}, "shifts": [{"from": "free PEt3's C bonded to 2 H, C and P", "eV": {"r²SCAN": 0.18, "HSE06": 0.17, "PBEsol": 0.13}, "initial-state_part_in_r²SCAN_eV": 0.73, "final-state_part_in_r²SCAN_eV": -0.55}], "in_r²SCAN": {"bader_charge_without_and_with_the_hole_e": [-0.54, -1.32], "species'_gain_of_bader_electrons_with_the_hole": 0.07, "range_of_the_like_atoms'_initial-state_shifts_from_this_one_eV": [-0.17, 0.03], "correction_for_the_hole's_images_already_included_eV": 2.32}}, {"line": "C 1s", "atom": "C3", "which_is": "C in PEt3 (which has no bond to the surface), bonded to 3 H and C", "atoms_like_it_with_itself": 3, "bond_lengths_ang": {"H": [1.09, 1.09, 1.09], "C": [1.52]}, "height_over_the_clean_face's_outermost_heavy_atom_ang": 2.3, "binding_energy_eV": {"r²SCAN": 290.33, "HSE06": 290.32, "PBEsol": 290.31}, "shifts": [{"from": "free PEt3's C bonded to 3 H and C", "eV": {"r²SCAN": -0.17, "HSE06": -0.18, "PBEsol": -0.21}, "initial-state_part_in_r²SCAN_eV": 0.52, "final-state_part_in_r²SCAN_eV": -0.69}], "in_r²SCAN": {"bader_charge_without_and_with_the_hole_e": [0.07, -1.07], "species'_gain_of_bader_electrons_with_the_hole": 0.07, "range_of_the_like_atoms'_initial-state_shifts_from_this_one_eV": [-0.08, 0.02], "correction_for_the_hole's_images_already_included_eV": 2.29}}], "agreement_of_the_functionals": {"shifts_whose_sign_they_agree_on": 3, "shifts_whose_sign_they_disagree_on": 0, "their_mean_span": "0.04 eV, or 20% of the shifts' mean size"}, "structure": {"about": "In Å, with z along the outward normal. The atoms with lines are numbered, and the rest of the species and the slab's nearest atoms follow.", "cell_ang": [[12.857, 0.0, 0.0], [-2.052, 12.692, 0.0], [0.0, 0.0, 23.0]], "atoms": ["P1 0.00 0.00 0.00", "C2 -1.29 0.88 0.97", "C3 -1.73 -2.28 0.32", "C -2.42 1.40 0.09", "H -3.13 1.99 0.67", "H -2.04 2.04 -0.71", "H -2.96 0.58 -0.38", "H -1.67 0.22 1.76", "H -0.78 1.71 1.48", "C -0.88 -1.47 -0.66", "H -2.58 -1.70 0.69", "H -2.12 -3.17 -0.16", "H -1.14 -2.61 1.18", "H -0.10 -2.10 -1.10", "H -1.49 -1.12 -1.49", "C 2.15 -1.64 0.73", "C 1.08 -0.71 1.31", "H 1.70 -2.53 0.29", "H 2.73 -1.15 -0.05", "H 2.84 -1.97 1.51", "H 1.56 0.14 1.81", "H 0.48 -1.22 2.06", "H 1.06 1.09 -1.52", "O -2.71 0.20 -3.26", "O 0.98 -3.00 -3.26", "H -2.94 -4.89 -1.94", "H -4.10 -2.47 -1.86", "O -0.61 -4.73 -1.93", "O -4.24 -1.52 -1.91", "Si -0.28 -4.00 -3.36", "H -1.19 4.62 -1.96", "O -1.60 -3.14 -3.70", "O -2.11 4.64 -2.27", "Si -3.99 -0.80 -3.34", "O 1.52 1.53 -2.30", "O -1.54 2.54 -3.81", "O -3.84 -4.84 -2.28", "O -0.21 0.35 -4.05", "O -7.75 -1.80 -2.19", "H 4.17 1.36 -1.64", "Si -1.68 0.98 -4.23", "H -0.29 -5.64 -1.83", "Si -2.35 3.94 -3.72"]}, "run_times": ["the ground state of a slab in VASP, in PBEsol and then r²SCAN and then HSE06, with its answer to a field (134 atoms): 1,153 s on 16 vCPUs (Intel Xeon).", "a core hole of a slab in VASP, in PBEsol and then r²SCAN and then HSE06, 3 runs (134 atoms): 661 to 1,196 s each on 16 vCPUs (AMD EPYC, Intel Xeon)."]}